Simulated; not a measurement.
{"material": "amorphous Zn₅₃Hf₁₇Sn₁₆In₁₄ oxide", "nominal_atomic_percent": {"Hf": 7.08, "In": 5.83, "O": 58.33, "Sn": 6.67, "Zn": 22.08}, "how_its_cells_were_made": "The learned potential PET-MAD-S 1.6 cooled 6 melts of about 101 atoms (starting temperature 2700 to 2900 K) at 59 to 63 K/ps, with its pressure corrected to DFT's, to 45% of their starting temperature, and then to 300 K in a few ps. VASP, in r²SCAN+rVV10 without spin, then relaxed each glass's atoms and volume at 0 K. Springs kept the hot anions from pairing. So fast a quench leaves more disorder than a real glass has, and the composition may really crystallise or unmix.", "cell": "Number 6 of 6. One cell's values scatter about the glass's.", "atoms_in_the_cell": {"Hf": 8, "In": 6, "O": 60, "Sn": 6, "Zn": 23}, "structure": {"method": "A learned potential's quench, last relaxed in r²SCAN+rVV10 by our DFT code.", "cubic_cell_side_angstrom": 10.784, "positions_angstrom": {"Hf": [[1.06, 6.15, 6.77], [9.0, 0.89, 5.15], [1.15, 9.3, 5.25], [0.95, 1.74, 4.11], [5.97, 7.58, 1.97], [7.69, 10.28, 10.43], [3.11, 6.58, 4.16], [10.38, 7.57, 10.23]], "In": [[8.22, 1.83, 2.07], [0.64, 4.52, 1.53], [6.64, 6.84, 9.79], [3.76, 10.0, 2.96], [2.39, 3.76, 9.34], [10.4, 1.18, 10.23]], "O": [[2.65, 10.35, 6.25], [5.85, 2.01, 7.04], [7.45, 1.84, 4.04], [4.76, 0.76, 4.23], [6.96, 5.88, 0.95], [7.9, 10.03, 8.24], [10.47, 8.21, 1.45], [4.77, 6.71, 5.49], [0.11, 0.97, 8.22], [8.63, 6.91, 9.03], [8.54, 1.9, 6.74], [4.83, 3.71, 5.17], [8.37, 1.44, 9.73], [9.92, 1.03, 3.21], [2.84, 7.28, 7.2], [3.21, 1.94, 7.49], [5.25, 9.95, 6.71], [3.08, 8.61, 4.37], [6.88, 8.56, 0.34], [4.71, 6.32, 10.73], [8.77, 3.49, 1.08], [10.12, 5.77, 0.39], [9.1, 0.09, 1.07], [1.67, 7.97, 10.41], [1.27, 4.0, 7.46], [5.75, 9.23, 3.06], [1.55, 10.55, 3.38], [2.27, 5.01, 0.22], [1.11, 7.23, 4.96], [9.99, 5.71, 6.26], [5.54, 7.96, 8.37], [6.45, 5.36, 8.12], [10.42, 2.86, 5.13], [2.72, 2.18, 4.9], [1.35, 2.8, 2.44], [3.32, 2.22, 10.3], [4.48, 6.34, 2.67], [0.5, 3.14, 10.35], [9.72, 9.44, 9.88], [10.2, 8.94, 3.93], [4.94, 3.08, 1.82], [5.83, 0.29, 9.65], [6.67, 0.72, 1.24], [7.67, 4.7, 5.52], [7.85, 10.05, 5.16], [3.72, 8.58, 1.3], [7.4, 7.07, 3.33], [1.01, 0.19, 0.69], [0.1, 0.3, 5.53], [0.51, 6.36, 8.71], [1.84, 6.36, 2.46], [9.0, 4.06, 8.42], [2.92, 10.03, 9.05], [7.71, 7.37, 6.18], [3.71, 0.5, 1.34], [6.04, 3.26, 10.14], [0.46, 8.78, 7.15], [10.02, 5.31, 3.05], [2.28, 5.12, 5.31], [3.88, 4.55, 7.96]], "Sn": [[4.29, 0.84, 6.18], [2.95, 6.8, 0.78], [5.11, 1.63, 0.31], [10.61, 10.08, 2.17], [3.1, 3.62, 6.3], [8.3, 5.74, 7.34]], "Zn": [[5.38, 4.66, 0.84], [8.59, 5.39, 1.72], [2.23, 1.8, 1.07], [6.7, 3.05, 5.55], [1.98, 8.4, 8.49], [4.05, 8.55, 6.15], [6.53, 10.76, 3.85], [8.42, 8.27, 4.51], [0.04, 7.12, 3.12], [7.29, 1.11, 8.02], [10.28, 2.76, 7.29], [5.57, 3.57, 8.29], [4.81, 9.7, 8.78], [9.52, 4.55, 4.73], [4.67, 6.34, 7.52], [6.93, 8.88, 7.05], [2.64, 9.87, 0.17], [8.01, 3.34, 10.04], [4.46, 2.69, 3.58], [9.87, 9.91, 7.96], [10.42, 4.75, 9.5], [6.52, 6.21, 4.89], [1.91, 0.5, 7.9]]}}, "density": {"method": "The volume that VASP's r²SCAN+rVV10 gave after the learned potential's quench.", "known_error": "It was 4% from the measured density (root mean square) in 45 oxide glasses and dense films.", "g_per_cm3": 7.01}, "thermal_conductivity": {"method": "Calculated by the harmonic theory of Allen and Feldman, in r²SCAN+rVV10 without spin, by our plane-wave PAW DFT code. That relaxed the cell's atoms again at its volume, to 0.003 eV/Å, and found its force constants by perturbation theory, at 500 eV and Γ. They were interpolated to 4×4×4 wavevectors, with the long-ranged forces of the Born charges. A mode's diffusivity sums its couplings to the others by the heat flux, and we gave that sum's delta function a Gaussian's standard deviation of 0.96 meV, which is four spacings of the lower half of the modes. The modes have Bose–Einstein statistics, and the structure is frozen at every temperature. Anharmonicity, the long free paths of sound waves, any electrons' heat and a film's interfaces are left out.", "known_error": "It usually reads low, and it failed its check on films. For about 55 bulk oxide glasses at room temperature, it gave a median 0.8 of the measured value, and 0.65 to 1.1 for eight in ten. About a quarter of those were measured as diffusivities, which we multiplied by our own heat capacities. For 19 oxide and nitride films the median was 0.8 too, but that range was 0.5 to 1.6, and it predicted the changes between one laboratory's films no better than assuming none. In–Zn and In–Ga–Zn oxides read 0.45 to 0.75, and no oxide of Hf or Zr could be checked. Other temperatures are nearly unchecked, and the cold values can be much lower still, as Si₃N₄'s was at 100 K.", "at_300_k_w_per_m_k": 0.816, "along_x_y_and_z_at_300_k_w_per_m_k": [0.798, 0.822, 0.828], "by_temperature_w_per_m_k": {"100 K": 0.447, "150 K": 0.594, "200 K": 0.697, "250 K": 0.767, "300 K": 0.816, "400 K": 0.875, "500 K": 0.907, "600 K": 0.926}}, "dielectric_response": {"method": "Perturbation theory in r²SCAN+rVV10 by our DFT code, on a shifted 2×2×2 mesh, with the ions' part from the harmonic modes at Γ. One soft mode can dominate that part in a cell.", "known_error": "These weren't themselves checked against measurements. In 356 oxide cells both constants were a median 2% above those of a method in VASP, whose static constant erred by about 25% against measured oxides. That one was 1.6 to 1.8 times too high for five of nine films with much La or Zr, and only 0.4 to 0.6 of the four highest measured constants, those of Nb₂O₅, SrTa₂O₆, LaLuO₃ and a bismuth borate.", "electronic_dielectric_constant": 4.26, "static_dielectric_constant": 16.3, "mean_born_charges_e": {"Hf": 4.87, "In": 3.31, "O": -2.22, "Sn": 4.04, "Zn": 2.17}}, "run_times": ["r²SCAN+rVV10 relaxation, perturbation theory with a field and Allen–Feldman sums in our DFT code (103 atoms): 624 s on 16 vCPUs (AMD EPYC)."]}